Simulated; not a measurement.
{"formula": "PbCPH6Br3", "space_group": "Pm", "property": "refractive index and optical absorption", "method": {"name": "r²SCAN+rVV10 by independent particles, moved to HSE06's gap, without excitons, local fields, phonons or spin–orbit coupling", "program": "dft", "known_error": "In our tests on 54 crystals with direct gaps over 1.2 eV, it missed the refractive index measured below the gap by 3% on average, while Abbe numbers were about a quarter too high, and absorption near the edge was often only half the measured."}, "notes": ["If p, d or f levels of Pb form a band edge, spin–orbit coupling mixes them, which can shrink the spread between polarisations.", "The onsets share the error of HSE06's gap. In our tests on 56 compounds of Tl, Pb or Bi, HSE06 without spin–orbit coupling missed the measured gap by 0.5 eV on average, and was usually too wide.", "If this is a halide perovskite, its gap with the coupling is far too narrow: in our tests by 0.5 eV with germanium, and in static cubic cells by 1.1 to 2.1 with tin and 1.5 with lead.", "Coordinates of k are in the reciprocal axes of the conventional cell.", "The remaining notes are on the crystal's structure and ground state.", "Without spin–orbit coupling, the gap in r²SCAN+rVV10 of a halide of Tl or Pb is typically about 10% too narrow.", "With spin–orbit coupling a gap in r²SCAN+rVV10 is usually too narrow, so it needn't be nearer the real one than the gap without."], "caution": "Some of these results are doubtful; see the notes after them.", "values": {"refractive_index_at_long_wavelengths": 2.09, "electronic_permittivity": 4.37, "refractive_index_at_589_nm": 2.26, "refractive_index_at_589_nm_by_polarisation": {"at 36° from a": 2.21, "along b": 2.26, "at 31° from c": 2.3}, "birefringence_at_long_wavelengths": 0.075, "birefringence_at_589_nm": 0.091, "abbe_number": null, "onset_of_direct_absorption_at_1_per_μm_eV": 2.55, "onset_above_band_gap_eV": 0.1, "onset_of_direct_absorption_at_10_per_μm_eV": 3.21, "direct_absorption_at_589_nm_per_μm": 0, "efficiency_of_an_ideal_solar_cell_0.5_μm_thick_by_direct_absorption_percent": 11.4}, "structure": {"cell": {"a": 5.966, "b": 6.052, "c": 5.995, "beta": 95.6}, "sites": [["Pb", "1a", 0, 0, 0], ["C", "1b", 0.387, 0.5, 0.5996], ["P", "1b", 0.5944, 0.5, 0.405], ["H", "1b", 0.2211, 0.5, 0.5058], ["H", "1b", 0.8104, 0.5, 0.518], ["H", "2c", 0.4077, 0.3523, 0.7038], ["H", "2c", 0.5726, 0.3126, 0.2667], ["Br", "1a", 0.5, 0, -0.0234], ["Br", "1a", 0.9652, 0, 0.5088], ["Br", "1b", 0.9966, 0.5, 0.0268]], "relaxed_in": "r²SCAN+rVV10", "starting_structure": "a calculated one from the Alexandria database"}, "ground_state": {"method": "r²SCAN+rVV10", "program": "dft", "energy_above_hull_meV_per_atom": 3, "magnetic_order": "none"}, "notes_on_the_results": {"notes": ["Every transition is moved up by 0.29 eV, which makes the least direct gap 2.45 eV, as in HSE06. That is also its band gap.", "The transition across r²SCAN+rVV10's least direct gap, at the zone-boundary point k = (0.5, 0.5, −0.5), is allowed: its Kane energy 2|p|²/m is 3.05 eV, as a mean over polarisations. Another strong transition lies only 0.09 eV higher, and isn't counted.", "Some polarisation reaches 1 per μm at 2.47 eV, and at 2.69 eV all of them do, a spread of 0.21 eV. The first polarisation lies along b and the last at 37° from a, 90° apart.", "Up to 9 eV, the mean ε₂, smoothed by 0.1 eV, has peaks of 4.9 at 4.6 eV, 3.5 at 6.9 eV and 2.5 at 8.7 eV.", "The mean index rises by 0.2169 from 656 to 486 nm, for an Abbe number of 5.8, which doesn't count, since the crystal absorbs at or near those wavelengths.", "Sunlight (AM1.5G) offers 6.9 mA/cm² above the band gap of 2.45 eV, of which a film 500 nm thick on a mirror, with no reflection at its front, absorbs 5.8. With only the radiative loss of a perfect absorber with that gap, a film's efficiency would be 11.4%.", "Spin–orbit coupling, which is left out, narrows the least direct gap by 1.21 eV, and may move the onsets by as much. The absorption at 589 nm could then be much stronger. A solar cell's efficiency could be far from this one.", "The remaining notes are on the crystal's structure and ground state.", "The crystal's strongest bonds, judged by their lengths, formed layers before its relaxation, and now form a three-dimensional network."]}, "run_times": {"this_property": ["HSE06 single point with band energies (12 atoms, 54 k-points, bands at 2 k-points): 17 s on 16 vCPUs (Intel Xeon).", "r²SCAN+rVV10 single point with independent-particle optics (12 atoms, 90 k-points, 69 bands, k·p interpolation between the k-points): 80 s on 4 vCPUs (Intel Xeon).", "r²SCAN+rVV10 single point with independent-particle optics (12 atoms, 90 k-points, 1 k-point for the optics, 19 empty bands): 48 s on 4 vCPUs (Intel Xeon).", "Together these used 13 vCPU-minutes."]}}